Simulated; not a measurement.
{"formula": "Ca2LaFe2GaO8", "space_group": "Pm", "property": "relaxed structure and formation energy", "method": {"name": "r²SCAN+U (U = 2.5 eV on Fe)", "program": "dft", "known_error": "On oxides and halides with a U in our tests, it missed measured formation enthalpies by 0.03 eV per atom and volumes by 1% on average. Its competing phases and elements may have used any of our builds. Put on one zero, their energies agreed within 0.13 meV per atom in nine of ten, but about one magnetic run in fifty ended in another state."}, "notes": ["A learned potential took the relaxation's first steps, and DFT finished it. No distortion of lower symmetry was looked for, except any that an order of spins or orbitals brings, so the crystal may be unstable against one.", "The hull is built from a list of measured and predicted phases of these elements, in the same method. Most of those were relaxed by a learned potential and then loosely by DFT, which in a few left the potential's cell as it was.", "The energies of the metals with a U, and of O₂, F₂ and Cl₂, each have a shift that is fitted to measured formation enthalpies.", "A label such as Ca1 counts that element's sites, in the structure's order.", "Its gap is called direct or indirect in the zone of the magnetic cell, which is twice as large as the crystal's primitive cell and folds its bands.", "In our tests on oxides, the gap in r²SCAN with a U missed measured ones by 0.5 eV on average, and was about as often too wide as too narrow.", "r²SCAN+U can choose the wrong magnetic order, or give one to a crystal that really has none."], "values": {"formation_energy_eV_per_atom": -2.662, "energy_above_hull_meV_per_atom": 23, "band_gap_eV": 2.39, "gap_is_direct": false, "least_direct_gap_eV": 2.49, "density_g_per_cm3": 5.13, "volume_Å3_per_atom": 12.22, "magnetic_order": "antiferromagnetic", "kind_of_order_is_decided_in_this_method": true, "net_moment_μB_per_formula_unit": 0.0, "dimensions_of_bonding": 3, "is_polar": true, "nearest_neighbours_Å": {"Fe–O": 1.85, "Ga–O": 1.93, "Ca–O": 2.3, "La–O": 2.42}, "neighbours": {"Ca1 and Ca2": "7 O (6 at 2.30 to 2.50 and 1 at 2.84 to 2.85 Å) [1 more O at 3.13 to 3.14 Å]", "La1 and La2": "9 O at 2.42 to 2.94 Å [3 more O at 3.13 to 3.20 Å]", "Fe1 and Fe2": "4 O at 1.85 to 1.92 Å [FeO₄ tetrahedron, angles 105 to 121°]", "Fe3": "6 O at 1.95 to 2.09 Å [FeO₆ octahedron, angles 85 to 95°]", "Ga": "6 O at 1.93 to 2.09 Å [GaO₆ octahedron, angles 86 to 94°]", "O1": "2 Fe at 2.01 Å (161° apart) and 3 La (1 at 2.44, 1 at 2.63 and 1 at 2.92 Å)", "O2": "2 Ga at 2.01 Å (159° apart) and 3 La (1 at 2.42, 1 at 2.61 and 1 at 2.94 Å)", "O3 and O4": "2 Fe at 1.92 Å (127° apart) and 2 Ca at 2.35 to 2.36 Å", "O5": "2 Fe at 1.85 and 2.09 Å (136° apart) and 2 Ca at 2.31 and 2.46 Å", "O6 and O9": "1 Ga at 1.93 to 1.94 Å, 1 Fe at 1.95 to 1.97 Å (Ga–O–Fe 160°), 2 Ca at 2.33 to 2.50 Å and 1 La at 2.81 Å", "O7 and O10": "1 Ga at 1.99 Å, 1 Fe at 2.04 to 2.05 Å (Ga–O–Fe 160 to 161°), 2 Ca (1 at 2.43 to 2.44 and 1 at 2.84 to 2.85 Å) and 2 La at 2.49 to 2.62 Å", "O8": "1 Fe at 1.86 Å, 1 Ga at 2.09 Å and 2 Ca at 2.30 and 2.46 Å"}, "shortest_distances_of_other_pairs_Å": {"Ca–Fe": 3.01, "Ca–Ga": 3.01, "La–Ga": 3.27, "La–Fe": 3.29, "Fe–Fe": 3.43, "Ca–La": 3.54, "Fe–Ga": 3.67, "Ca–Ca": 3.73, "La–La": 3.85, "Ga–Ga": 3.94}, "lowest_mixture_of_other_formulas": [{"formula": "Ca2FeGaO5", "space_group": "Pnma", "share_of_atoms": 0.643, "formation_energy_eV_per_atom": -2.595, "structure_is_from": "the Materials Project"}, {"formula": "LaFeO3", "space_group": "Pnma", "share_of_atoms": 0.357, "formation_energy_eV_per_atom": -2.848, "structure_is_from": "the Materials Project"}], "energy_above_that_mixture_meV_per_atom": 23}, "structure": {"cell": {"a": 5.479, "b": 11.224, "c": 5.566, "beta": 90.05}, "sites": [["Ca", "2c", 0, 0.3144, 0], ["Ca", "2c", 0.5004, 0.3147, 0.455], ["La", "1a", 0.0538, 0, 0.9831], ["La", "1a", 0.5524, 0, 0.4699], ["Fe", "1b", 0.4763, 0.5, 0.9132], ["Fe", "1b", 0.9761, 0.5, 0.5423], ["Fe", "2c", 0.03, 0.177, 0.4871], ["Ga", "2c", 0.5304, 0.1757, 0.9699], ["O", "1a", 0.0254, 0, 0.5451], ["O", "1a", 0.5231, 0, 0.9033], ["O", "1b", 0.1323, 0.5, 0.8503], ["O", "1b", 0.6317, 0.5, 0.6048], ["O", "2c", 0.063, 0.3574, 0.4005], ["O", "2c", 0.2563, 0.2006, 0.7576], ["O", "2c", 0.3053, 0.1497, 0.2449], ["O", "2c", 0.5632, 0.3563, 0.0548], ["O", "2c", 0.7522, 0.2001, 0.7021], ["O", "2c", 0.801, 0.1494, 0.2027]], "relaxed_in": "r²SCAN+U (U = 2.5 eV on Fe)", "before_relaxation": {"source": "a calculated one from the Materials Project", "space_group": "Pm", "cell": {"a": 5.534, "b": 11.322, "c": 5.628, "beta": 90.09}, "sites": [["Ca", "2c", 0, 0.3138, 0], ["Ca", "2c", 0.4997, 0.3142, 0.4553], ["La", "1a", 0.0493, 0, 0.9833], ["La", "1a", 0.548, 0, 0.4708], ["Fe", "1b", 0.4771, 0.5, 0.9142], ["Fe", "1b", 0.9769, 0.5, 0.5417], ["Fe", "2c", 0.0279, 0.1758, 0.4878], ["Ga", "2c", 0.5286, 0.1749, 0.9696], ["O", "1a", 0.021, 0, 0.5547], ["O", "1a", 0.5209, 0, 0.8975], ["O", "1b", 0.1271, 0.5, 0.8544], ["O", "1b", 0.6274, 0.5, 0.601], ["O", "2c", 0.0635, 0.3569, 0.3969], ["O", "2c", 0.2563, 0.2014, 0.7555], ["O", "2c", 0.3016, 0.1465, 0.2452], ["O", "2c", 0.5622, 0.3564, 0.0578], ["O", "2c", 0.7533, 0.2014, 0.7042], ["O", "2c", 0.7986, 0.1467, 0.2059]]}}, "notes_on_the_results": {"notes": ["Through its 7 O, each Ca shares faces with 1 La, 1 Fe and 1 Ga, edges with 2 Ca, 1 Fe and 1 Ga, and corners with 3 Ca, 3 La and 4 Fe. Through its 9 O, La1 shares faces with 2 Ca and 2 Ga, edges with 4 La, 4 Fe and 2 Ga, and corners with 6 Ca and 2 La. Through its 9 O, La2 shares faces with 2 Ca and 2 Fe, edges with 4 La, 2 Fe and 4 Ga, and corners with 6 Ca and 2 La. Through its 4 O, Fe1 shares corners with 8 Ca, 2 Fe (Fe–O–Fe 127°) and 2 Ga. Through its 4 O, Fe2 shares corners with 8 Ca and 4 Fe (Fe–O–Fe 127 to 136°). Through its 6 O, Fe3 shares faces with 2 Ca and 1 La, edges with 2 Ca and 3 La, and corners with 2 Fe (Fe–O–Fe 136 to 161°) and 4 Ga. Through its 6 O, Ga shares faces with 2 Ca and 1 La, edges with 2 Ca and 3 La, and corners with 5 Fe and 1 Ga (Ga–O–Ga 159°).", "The formation energy is relative to fcc Ca, double hcp La, Fe's fitted energy, α-Ga and O₂'s fitted energy.", "No other structure of this formula was found to lie lower.", "Occupations of the d shells' natural orbitals, out of 1 for each spin, with U = 2.5 eV on Fe: Fe1, majority 1.00 × 2, 0.99 × 3 and minority 0.24, 0.21 × 2, 0.14, 0.12; Fe2, majority 1.00, 0.99 × 4 and minority 0.24, 0.23, 0.21, 0.14, 0.13; Fe3, majority 1.00 × 3, 0.99 × 2 and minority 0.26 × 2, 0.11, 0.10 × 2."]}, "run_times": {"relaxation_and_ground_state": ["The learned potential PET-OMat, first guess at the structure, which DFT may not use (28 atoms): 7 s on 4 vCPUs (Intel Xeon).", "r²SCAN+U single point, 7 runs (28 atoms, 24 k-points): from 31 s (light settings) to 94 s (spin-polarised) on 4 vCPUs (AMD EPYC), summing to 5.8 min.", "r²SCAN+U single point, 34 runs (spin-polarised): from 15 s (28 atoms, 24 k-points, light settings) to 77 s (56 atoms, 64 k-points) on 16 vCPUs (AMD EPYC), summing to 16 min.", "r²SCAN+U relaxation, 2 runs (spin-polarised, 6 steps): 42 s (28 atoms, 24 k-points) and 43 s (56 atoms, 16 k-points) on 16 vCPUs (AMD EPYC).", "r²SCAN+U single point with band energies, 2 runs (56 atoms, 64 k-points, spin-polarised): 2.0 min (bands at 29 k-points) and 3.2 min (bands at 51 k-points) on 16 vCPUs (AMD EPYC).", "Together these used 6.3 vCPU-hours."]}}